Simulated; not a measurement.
{"formula": "SrPb3I2Br6", "space_group": "C2/m", "property": "relaxed structure and formation energy", "method": {"name": "r²SCAN+rVV10", "program": "dft"}, "notes": ["A learned potential took the relaxation's first steps, and DFT finished it. No distortion of lower symmetry was looked for, except any that an order of spins or orbitals brings, so the crystal may be unstable against one.", "The values with spin–orbit coupling rest on a further run, with no atom moved. All the others leave it out. In our tests on four compounds of Pb, formation energies lay 0.12 eV per atom below measured enthalpies on average without the coupling, and 0.03 below with it.", "The hull is built from a list of measured and predicted phases of these elements, in the same method. Most of those were relaxed by a learned potential and then loosely by DFT, which in a few left the potential's cell as it was.", "Without spin–orbit coupling, which lowers free atoms of Tl, Pb, Bi and Po, the cohesive energy is too high.", "A label such as Pb1 counts that element's sites, in the structure's order.", "Our list of phases has no other structure of this formula, so none was compared.", "Without spin–orbit coupling, the gap in r²SCAN+rVV10 of a halide of Tl or Pb is typically about 10% too narrow.", "With spin–orbit coupling a gap in r²SCAN+rVV10 is usually too narrow, so it needn't be nearer the real one than the gap without."], "values": {"formation_energy_eV_per_atom": -1.26, "energy_above_hull_meV_per_atom": 57, "cohesive_energy_eV_per_atom": 3.18, "band_gap_eV": 2.84, "gap_is_direct": false, "least_direct_gap_eV": 2.93, "density_g_per_cm3": 5.18, "volume_Å3_per_atom": 38.56, "magnetic_order": "none", "formation_energy_with_spin_orbit_eV_per_atom": -1.191, "band_gap_with_spin_orbit_eV": 2.15, "least_direct_gap_with_spin_orbit_eV": 2.2, "dimensions_of_bonding": 3, "is_polar": false, "nearest_neighbours_Å": {"Pb–Br": 3.03, "Sr–Br": 3.03, "Pb–I": 3.19}, "neighbours": {"Sr": "6 Br (2 at 3.03 and 4 at 3.06 Å) [SrBr₆ octahedron, angles 84 to 96°]", "Pb1": "4 Br at 3.04 Å and 2 I at 3.19 Å [PbBr₄I₂ octahedron, angles 85 to 95°]", "Pb2": "4 Br (2 at 3.03 and 2 at 3.04 Å) and 2 I at 3.19 Å [PbBr₄I₂ octahedron, angles 85 to 95°]", "I": "3 Pb at 3.19 Å", "Br1": "1 Sr at 3.03 Å and 2 Pb at 3.03 Å", "Br2": "2 Pb at 3.04 Å and 1 Sr at 3.06 Å"}, "lowest_mixture_of_other_formulas": [{"formula": "PbIBr", "space_group": "Pnma", "share_of_atoms": 0.5, "formation_energy_eV_per_atom": -0.896, "structure_is_from": "the Materials Project"}, {"formula": "PbBr2", "space_group": "Pnma", "share_of_atoms": 0.25, "formation_energy_eV_per_atom": -1.055, "structure_is_from": "the Materials Project"}, {"formula": "SrBr2", "space_group": "P4/n", "share_of_atoms": 0.25, "formation_energy_eV_per_atom": -2.424, "structure_is_from": "the Materials Project"}], "energy_above_that_mixture_meV_per_atom": 57}, "structure": {"cell": {"a": 15.73, "b": 8.742, "c": 6.747, "beta": 94.06}, "sites": [["Sr", "2a", 0, 0, 0], ["Pb", "2d", 0, 0.5, 0.5], ["Pb", "4e", 0.25, 0.25, 0], ["I", "4i", 0.326, 0, 0.7157], ["Br", "4i", 0.1707, 0, 0.2373], ["Br", "8j", 0.0819, 0.2429, 0.7487]], "relaxed_in": "r²SCAN+rVV10", "before_relaxation": {"source": "a calculated one from the Alexandria database", "space_group": "C2/m", "cell": {"a": 15.869, "b": 8.906, "c": 6.946, "beta": 93.97}, "sites": [["Sr", "2a", 0, 0, 0], ["Pb", "2d", 0, 0.5, 0.5], ["Pb", "4e", 0.25, 0.25, 0], ["I", "4i", 0.3261, 0, 0.7198], ["Br", "4i", 0.1712, 0, 0.2282], ["Br", "8j", 0.0805, 0.2464, 0.7548]]}}, "notes_on_the_results": {"notes": ["Through its 6 Br, Sr shares edges with 4 Pb, and corners with 4 Pb. Through its 2 I and 4 Br, Pb1 shares corners with 4 Sr and 8 Pb (Pb–Br/I–Pb 128 to 130°). Through its 2 I and 4 Br, Pb2 shares edges with 2 Sr and 2 Pb, and corners with 4 Pb (Pb–Br/I–Pb 128 to 130°).", "The formation energy is relative to fcc Sr (ferromagnetic in r²SCAN+rVV10, unlike the real metal; the moments lower that metal by about 8 meV per Sr atom), fcc Pb, solid I₂ and solid Br₂.", "No moments survive from a start with parallel spins.", "The band gap is indirect, from a point near k = (0.16, 0.34, 0.05) to Γ. At their nearest, the two edges' k-points lie 0.26 Å⁻¹ apart. The least direct gap lies at Γ. Here k is in the reciprocal axes of the conventional cell."], "on_the_method": {"known_error": "On compounds with a large volume per atom in our tests, it missed measured formation enthalpies by 0.06 eV per atom and volumes by 1.7% on average. Its competing phases and elements may have used any of our builds. Put on one zero, their energies agreed within 0.13 meV per atom in nine of ten, but about one magnetic run in fifty ended in another state."}}, "run_times": {"relaxation_and_ground_state": ["The learned potential PET-MAD, first guess at the structure, which DFT may not use (12 atoms): 11 s on 4 vCPUs (AMD EPYC).", "r²SCAN+rVV10 single point, 2 runs (12 atoms): 15 s (18 k-points) and 23 s (24 k-points, spin-polarised) on 4 vCPUs (Intel Xeon).", "r²SCAN+rVV10 relaxation, 2 runs (12 atoms): 7 s (24 k-points, 6 steps) and 20 s (90 k-points, 2 steps) on 16 vCPUs.", "r²SCAN+rVV10 single point with band energies (12 atoms, 24 k-points, bands at 65 k-points): 14 s on 16 vCPUs (Intel Xeon).", "r²SCAN+rVV10 single point with band energies, 2 runs (12 atoms, 24 k-points): 21 s (bands at 14 k-points) and 22 s (bands at 15 k-points) on 4 vCPUs (Intel Xeon).", "r²SCAN+rVV10+SOC single point with band energies, 2 runs (12 atoms, 18 k-points): 13 s (bands at 11 k-points) and 22 s (with a search for the band edges over many further k-points) on 16 vCPUs (Intel Xeon).", "Together these used 26 vCPU-minutes."]}}